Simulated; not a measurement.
{"series": "Ag adatoms on faces of Ir", "what_changes": "the face", "about": "These values are gathered from the members' own records, and the series may have further members that aren't given here. A pair of members is compared in the methods that have both. The methods disagree on it if two put it in opposite orders, each by more than any stated margin, and it's otherwise too close to tell if one is within that margin. Signs are counted likewise. A percentage is null where the mean size is within the margin. Agreement between methods doesn't show that they're right.", "quantities": [{"quantity": "barrier for hopping, in the easiest direction, in eV", "methods_and_checks": ["Plane-wave PAW in the DFT code. Sites and paths were searched on a learned potential that was corrected to each member's first method, and were converged in every semilocal one, while any hybrid's values are single points. A barrier for hopping is the highest saddle on the lowest route that was found from the adatom's lowest site to a copy of it, less that site's energy. On flat faces, mostly of metals, r²SCAN+rVV10's barriers have a median error of 26% against 87 measurements, which misses our mark of 20%."], "members": [{"member": "Ir(100)", "r²SCAN+rVV10": 0.499, "PBEsol": 0.536, "RPBE": 0.377}, {"member": "Ir(110)", "note": "Its own record lists a doubt.", "PBEsol": 0.521, "r²SCAN+rVV10": 0.463, "RPBE": 0.357}, {"member": "Ir(111)", "r²SCAN+rVV10": 0.112, "PBEsol": 0.117, "RPBE": 0.087}], "agreement": {"margin": 0.02, "all methods": {"on_each_member's_sign": {"agree": 3, "disagree": 0}, "on_each_pair's_order": {"agree": 2, "disagree": 0, "too_close_to_tell": 1}}, "PBEsol against r²SCAN+rVV10": {"on_each_member's_sign": {"agree": 3, "disagree": 0}, "on_each_pair's_order": {"agree": 2, "disagree": 0, "too_close_to_tell": 1}, "mean_difference": 0.0333, "mean_absolute_difference_as_percent_of_the_mean_size": 9.3, "mean_absolute_difference_in_changes_between_members_as_percent_of_their_mean_size": 13.7}, "RPBE against r²SCAN+rVV10": {"on_each_member's_sign": {"agree": 3, "disagree": 0}, "on_each_pair's_order": {"agree": 2, "disagree": 0, "too_close_to_tell": 1}, "mean_difference": -0.0843, "mean_absolute_difference_as_percent_of_the_mean_size": 23.6, "mean_absolute_difference_in_changes_between_members_as_percent_of_their_mean_size": 25.1}}}, {"quantity": "adsorption energy, in eV", "methods_and_checks": ["Plane-wave PAW in the DFT code. Sites and paths were searched on a learned potential that was corrected to each member's first method, and were converged in every semilocal one, while any hybrid's values are single points. An adsorption energy is from the clean slab and the free atom, and is negative where the atom binds. Against 26 measured adsorption energies of metal atoms, nearly all on metals, r²SCAN+rVV10's median error is 26% (0.53 eV; always guessing the measured median gives 15%), and it binds too strongly in 21. That misses our mark of 10%."], "members": [{"member": "Ir(100)", "r²SCAN+rVV10": -3.563, "PBEsol": -3.446, "RPBE": -2.516}, {"member": "Ir(110)", "note": "Its own record lists a doubt.", "PBEsol": -3.455, "r²SCAN+rVV10": -3.483, "RPBE": -2.423}, {"member": "Ir(111)", "r²SCAN+rVV10": -2.961, "PBEsol": -2.863, "RPBE": -2.042}], "agreement": {"margin": 0.02, "all methods": {"on_each_member's_sign": {"agree": 3, "disagree": 0}, "on_each_pair's_order": {"agree": 2, "disagree": 0, "too_close_to_tell": 1}}, "PBEsol against r²SCAN+rVV10": {"on_each_member's_sign": {"agree": 3, "disagree": 0}, "on_each_pair's_order": {"agree": 2, "disagree": 0, "too_close_to_tell": 1}, "mean_difference": 0.081, "mean_absolute_difference_as_percent_of_the_mean_size": 2.4, "mean_absolute_difference_in_changes_between_members_as_percent_of_their_mean_size": 14.8}, "RPBE against r²SCAN+rVV10": {"on_each_member's_sign": {"agree": 3, "disagree": 0}, "on_each_pair's_order": {"agree": 3, "disagree": 0}, "mean_difference": 1.01, "mean_absolute_difference_as_percent_of_the_mean_size": 30.2, "mean_absolute_difference_in_changes_between_members_as_percent_of_their_mean_size": 23.4}}}]}